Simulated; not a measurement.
{"molecule": "SnF2(OH)2", "what": "The cross section and rate for the ionisation of difluorodihydroxotin by electrons, with its polarisability, in the gas", "formula": "H2F2O2Sn", "ligands": {"OH": "hydroxo"}, "about": "Each species is calculated as one molecule in vacuum, in its lowest form found. Molecules are chosen to fill series, and some have never been made.", "series": ["The ions of MF2(OH)2, in the gas", "The ions of Sn(OH)2X2, in the gas", "The ions of SnF2X2, in the gas", "The ions of SnFₙ(OH)2, in the gas", "The ions of SnF₄₋ₙ(OH)ₙ, in the gas", "The ions of SnF2(OH)ₙ, in the gas"], "method": {"structure": "The lowest form found of the neutral, a singlet, from starts that the learned potential OrbMol-v2 proposed. It was relaxed in ωB97X-D3(BJ), in PySCF.", "cross_section": "The binary-encounter-Bethe (BEB) model of Kim and Rudd (Phys. Rev. A 50, 3954), a formula with no fitted constant, on the binding and kinetic energies of Hartree–Fock orbitals from PySCF 2.15.1. Those are in def2-TZVP. The level with the largest share (97%) of the orbital that ωB97X-D3(BJ)'s ion lacks is moved to ωB97M-V's vertical ionisation energy, as is any that lies above that, and the others keep Hartree–Fock's energies, which are often too deep. The rates depend strongly on those levels, so they're rougher than the peak. It's the total over all the ions that a collision gives, but leaves out excitation followed by autoionisation. Orbitals of like energies are listed together. Atoms beyond Ne have that basis uncontracted, and SBKJC core potentials, after Huo and Kim (Chem. Phys. Lett. 319, 576). Ionisation from those cores is left out.", "on_G₀W₀'s_levels": "The same sum, on ωB97X-D3(BJ)'s orbitals in that basis, with their binding energies from PySCF's G₀W₀ (density-fitted, by analytic continuation), and with no level moved. Each estimates a band of the photoelectron spectrum, without spin–orbit coupling, though beyond about 20 eV a real band often breaks up into satellites. Levels that DFT puts deeper than 40 eV only keep DFT's energies, and are marked so. A level's make-up is Löwdin's, in the free atoms' orbitals.", "dipole_and_polarisability": "ωB97M-V without its VV10 term, in PySCF, with all electrons in x2c-TZVPPall and diffuse functions. The polarisability is the electronic part alone, from the dipole in small static fields."}, "checks_against_measurements": ["On 13 measured peak cross sections of main-group molecules (etchants, CO2 and halides of Si, Ga, Ge and Sn), BEB on Hartree–Fock's levels is off by a mean of 1.54 Å² (20.6%), and it misses the limits that were set beforehand (20% in values, 50% in their differences, and 85% of those with the right sign). Its mean signed error is -9.8%, and its largest is 3.71 Å². Its differences between related molecules are 38% off, and 10 of the 11 that are clearly not zero have the right sign. On those 13, BEB on G₀W₀'s levels is off by 22.7%, and misses the limits too. On 7 more (alcohols, oxides of nitrogen and C2H2), which are too few to judge, the two are off by 12.5% and 20.6%, or 16.1% and 19.5% with a rough value for SiMe4.", "The rates, and the cross sections away from the peak, aren't checked.", "On 240 measured photoelectron bands up to 20 eV, of 50 small closed-shell molecules with no metal (matched in order), G₀W₀ is off by a mean of 0.24 eV (1.6%) and at most 1.0 eV, which passes the limit of 3% that was set beforehand. On 58 measured first bands of closed shells, many with heavy atoms, G₀W₀ is off by a mean of 0.15 eV (1.3%) and at most 0.5 eV, which passes the limit of 3% that was set beforehand. Radicals' aren't checked.", "On 16 measured polarisabilities (of hydrides, halides, three metallocenes and OsO4), ωB97M-V is off by a mean of 0.31 Å³ (3.6%), which passes the limit of 6% that was set beforehand, as do its trends. It had no case like this one, so this counts as unchecked."], "vertical_ionisation_energy_eV": {"ωB97M-V": 12.74, "PBE0-D3(BJ)": 12.29, "r²SCAN-D4": 11.92, "B2GP-PLYP-D3(BJ)": 12.79, "CCSD(T)": 12.85}, "Hartree–Fock_orbitals_[binding_eV,kinetic_eV,electrons]": [[14.7, 60.2, 4, "moved to the ionisation energy"], [15.2, 61.2, 4], [17.2, 83.4, 4], [17.6, 77.4, 4], [17.9, 74.3, 2], [18.7, 54.2, 2], [18.9, 61.8, 2], [20.8, 48.9, 2], [36.6, 72.0, 4], [42.2, 104.0, 4], [560.4, 794.5, 4], [715.1, 1013.5, 4]], "BEB_cross_section_Å²": {"15 eV": 0.229, "20 eV": 1.33, "30 eV": 3.92, "50 eV": 6.6, "70 eV": 7.67, "100 eV": 8.07, "200 eV": 7.17, "500 eV": 4.61, "1000 eV": 2.9}, "its_peak": {"eV": 103, "Å²": 8.08}, "BEB_rate_coefficient_for_Maxwellian_electrons_m³_per_s": {"kT = 2 eV": {"value": 3.7e-17, "with_the_methods'_highest_and_lowest_ionisation_energies": [3.5e-17, 5.5e-17]}, "kT = 3 eV": {"value": 5e-16, "with_the_methods'_highest_and_lowest_ionisation_energies": [4.9e-16, 6.4e-16]}, "kT = 5 eV": {"value": 5e-15, "with_the_methods'_highest_and_lowest_ionisation_energies": [5e-15, 5.8e-15]}, "kT = 10 eV": {"value": 3.7e-14, "with_the_methods'_highest_and_lowest_ionisation_energies": [3.7e-14, 4e-14]}}, "on_G₀W₀'s_levels": {"G₀W₀_levels_[binding_eV,kinetic_eV,electrons,make-up]": [[13.1, 61.4, 4, "94% O 2p"], [13.8, 67.2, 4, "72% O 2p, 24% F 2p"], [15.0, 84.5, 4, "98% F 2p"], [15.5, 75.2, 4, "80% F 2p"], [16.1, 74.6, 2, "83% F 2p"], [17.3, 63.6, 2, "49% F 2p, 29% O 2p"], [17.5, 54.2, 2, "71% O 2p"], [19.4, 45.7, 2, "49% O 2p, 21% Sn 5s"], [31.7, 72.6, 4, "74% O 2s"], [36.2, 104.3, 4, "90% F 2s"], [523.8, 793.9, 4, "100% O 1s", "DFT's"], [673.4, 1012.9, 4, "100% F 1s", "DFT's"]], "BEB_cross_section_Å²": {"15 eV": 0.275, "20 eV": 1.88, "30 eV": 4.77, "50 eV": 7.72, "70 eV": 8.82, "100 eV": 9.18, "200 eV": 8.06, "500 eV": 5.13, "1000 eV": 3.22}, "its_peak": {"eV": 99, "Å²": 9.18}, "BEB_rate_coefficient_for_Maxwellian_electrons_m³_per_s": {"kT = 2 eV": 4.8e-17, "kT = 3 eV": 6.7e-16, "kT = 5 eV": 6.5e-15, "kT = 10 eV": 4.6e-14}, "agreement": "Its first level, at 13.08 eV, is 3% above ωB97M-V's vertical ionisation energy. Its peak is 14% above that on Hartree–Fock's levels, and its rate at kT = 3 eV is 33% above theirs."}, "in_ωB97M-V": {"dipole_moment_D": 0.51, "mean_polarisability_Å³": 6.37}, "atoms_in_ωB97X-D3(BJ)_Å": "Sn 0.000 0.000 0.000; F -0.566 1.626 0.805; F 1.737 -0.325 0.699; O -1.257 -1.363 0.500; H -1.778 -1.130 1.276; O 0.162 0.146 -1.908; H 1.063 0.320 -2.197", "run_times": ["ωB97X-D3(BJ) relaxations of a neutral species, with its vibrations, and its single points in four functionals and with spin–orbit coupling, and its ions at that structure, its Hartree–Fock orbitals and its dipole in small fields, in PySCF (7 atoms): 551 s on 4 vCPUs (AMD EPYC).", "ωB97X-D3(BJ) single points of a neutral and its cation, with the neutral's Hartree–Fock orbitals and G0W0 levels, in PySCF (7 atoms): 79 s on 4 vCPUs (AMD EPYC)."]}